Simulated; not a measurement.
{"property": "adsorption energy beyond DFT", "adsorbate": "AlMe3", "adsorbate_name": "trimethylaluminium", "adsorbate_formula": "C3H9Al", "surface": "bare bixbyite In₂O₃(111)", "series": ["Adsorption of the methylaluminium chlorides on bare bixbyite In₂O₃(111), changing the number of Cl", "Adsorption of compounds of Al on bare bixbyite In₂O₃(111), changing the ligands", "Adsorption of the compounds MMe3 on bare bixbyite In₂O₃(111), changing the central atom M", "Adsorption of AlMe3 on bare oxides, changing the oxide", "Adsorption of AlMe3 on bixbyite In₂O₃(111), changing how the surface is ended"], "definition": "The energy of the slab with one adsorbate, less those of the relaxed clean slab and the free adsorbate, so that a negative one means binding. It has no zero-point, thermal or spin–orbit term.", "slab": "The slab was cut from the bulk crystal, with 3 trilayers, of which the lowest is held. Its back is bare and relaxed. Its cell has 72 O and 48 In, and one adsorbate on one side, which is 0.56 per nm².", "structures": "A value beyond DFT is from single points on r²SCAN+rVV10's lattice and structures, and not at its own minimum. The structure with the adsorbate is the lowest found in which it stays whole, from poses that learned potentials proposed. Its Al is bonded to 1 O of the surface; 1 of its C is bonded to 1 In of the surface.", "methods": {"RPA": "Exact exchange and the RPA's correlation on PBEsol's orbitals, with PAW, cutoffs of 570 eV for the orbitals and 200 eV for the response, and the DFT code's own corrections for that cutoff and for the mesh. It takes the whole slab, without spin, in a cell 22 Å high, with the Γ point, and the free adsorbate in a box. rSE adds renormalised single excitations.", "the functionals": "Plane-wave PAW DFT, with a dipole correction and Gaussian smearing of 0.01 eV, extrapolated to none. r²SCAN+rVV10 relaxed the slabs at a cutoff of 570 eV with the Γ point. rev-vdW-DF2, RPBE-D3, HSE06-D3 and ωB97M-V are self-consistent single points on those structures, at 510 eV (570 for ωB97M-V). D3 is the dftd3 library's, with zero damping for RPBE and Becke–Johnson damping for HSE06. The free adsorbate is in a box, at Γ, relaxed from a conformer that the learned potential OrbMol chose. The DFT code's cutoffs are the middle of a smooth edge, and its single points have its search for lower electronic states. The slab's runs have no spin, and that with the adsorbate was tested for a magnetic state."}, "known_errors": {"beyond DFT": "This sort of face and adsorbate is unchecked against measurements. Against 25 measured energies of small molecules on bare MgO, TiO₂ and ZnO, RPA+rSE erred by 0.15 eV (24%) on average, nearly all by binding too strongly, which met our marks; RPA erred by 0.09 eV (15%) on average, which met our marks; r²SCAN+rVV10 erred by 0.12 eV (20%) in the same cases. In 76 adsorptions on covalent faces, mostly weak ones (with a median of 0.4 eV), correcting a cluster to CCSD(T) moved RPA+rSE by 0.03 eV (6%) on average, and the RPA alone lay 0.09 eV (17%) from the result. In tests of convergence alone, a finer mesh or a higher response cutoff moved the RPA by 0.01 eV (1%) on average.", "the functionals": "Against 25 measured energies of small molecules on bare MgO, TiO₂ and ZnO, r²SCAN+rVV10 passed our check. It missed them by 0.12 eV on average (20% of their mean), always binding too strongly, and changes between like cases by 0.08 eV (23%). The other methods' errors in the energies were 9% in rev-vdW-DF2, 17% in RPBE-D3, 24% in HSE06-D3 and 19% in ωB97M-V. None of those adsorbates had Al, so this case counts as unchecked. In 76 adsorptions of molecules on silicon and, less often, its oxide and nitride, mostly weak ones, the mean differences from our values corrected to CCSD(T) were 8% (0.05 eV) for r²SCAN+rVV10, 10% for rev-vdW-DF2, 12% for ωB97M-V, 15% for RPBE-D3 and 17% for HSE06-D3. In 70 random cases, two searches that were at least as thorough as this one differed by over 0.05 eV in five (by up to 1.2 eV, or about 50%), and in a sixth only one of them found a minimum with the molecule whole. So a lower structure is missed in a few per cent or more. In 25 cases, 1.3 to 2 times the area moved the energy by 0.02 eV on average (1%), and 0.19 at most. In 27 cases on nine crystalline faces, a slab half as thick again moved it by 0.01 eV on average (1%) and 0.08 at most, but on rutile TiO₂(110) the thickness moved it by up to 0.3 eV (12%)."}, "notes": ["The energies count from a single molecule, but its vapour can be largely dimers or larger clusters, from which it would bind less strongly.", "In r²SCAN+rVV10 the search also met a lower product of a reaction, so the whole adsorbate is at best metastable."], "doubts": ["Some of these results are doubtful; see the notes after them."], "adsorption_energy_eV": {"RPA+rSE": -2.2, "RPA": -2.13, "r²SCAN+rVV10": -2.45, "rev-vdW-DF2": -2.03, "RPBE-D3": -1.88, "HSE06-D3": -2.53, "ωB97M-V": -2.5}, "agreement": "All the methods agree on the sign.", "parts_of_RPA+rSE_eV": {"without_correlation": -1.42, "RPA_correlation": -0.71, "single_excitations": -0.07}, "structure": {"about": "In Å, from the slab's nearest atom, with z along the outward normal.", "cell_ang": [[14.324, 0.0, 0.0], [-7.162, 12.405, 0.0], [0.0, 0.0, 29.0]], "adsorbate": ["Al -0.72 0.10 1.64", "C -0.90 -1.67 2.46", "H -1.38 -1.63 3.44", "H 0.08 -2.12 2.61", "H -1.47 -2.37 1.84", "C -2.85 0.63 1.11", "H -2.79 0.37 2.18", "H -3.56 -0.11 0.71", "H -3.35 1.61 1.14", "C -0.11 1.69 2.61", "H -0.59 1.78 3.59", "H 0.97 1.66 2.78", "H -0.32 2.61 2.06"], "nearest_atoms_of_the_slab": ["O 0.00 0.00 0.00", "In -1.75 1.24 -0.90", "O -1.70 -3.13 -0.62", "O -1.81 3.37 -0.48", "O -5.15 -1.09 -1.47", "O -3.67 1.77 -1.74", "O 1.70 3.04 -0.10", "In -3.41 -2.25 -1.42", "In -5.62 1.14 -1.20", "O -1.97 -0.67 -1.92", "In -3.75 3.95 -0.97", "O -5.71 3.21 -0.56", "In -0.15 -1.81 -1.25", "O 1.41 -3.04 -0.46", "In 0.09 4.00 -1.17", "In 1.67 1.06 -0.93"]}, "notes_on_the_results": {"doubts": ["In the product from another start the highest filled level lies on the slab, and in HSE06 is 1.9 eV above that of the clean one, when both are counted from the vacuum on the slab's far side. That is close to the clean one's gap on the relaxations' mesh (2.4 eV), given that a transfer of charge also shifts the bands. So electrons have probably gone into the slab's conduction band. That energy may then depend more than usual on the coverage and the functional, and a self-trapped state, which could be lower, wasn't searched for."]}, "run_times": ["the RPA on PBEsol's orbitals, in the DFT code, 2 runs (120 to 133 atoms): 107 to 110 s each on one H200.", "the RPA on PBEsol's orbitals, for the free adsorbate, in the DFT code (13 atoms): 27 s on one H100."]}